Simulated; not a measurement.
{"formula": "BaSn3O4", "space_group": "P-62c", "property": "spin–orbit splittings at the band edges", "method": {"name": "r²SCAN with spin–orbit coupling", "program": "dft", "known_error": "In our tests on 11 semiconductors with no atom heavier than tellurium, r²SCAN's split-off energies were typically 5% under the measured ones (in Carrier and Wei, arXiv:cond-mat/0403409), while its gaps are usually too narrow, and its spin splittings have had only one test against measurement (Sakano et al., arXiv:1205.3005)."}, "notes": ["The bands, and so the gap, were made self-consistent with spin–orbit coupling, with no atom moved.", "The remaining notes are on the crystal's structure and ground state.", "The gap in r²SCAN is typically 20 to 30% too narrow, by our tests."], "values": {"r²SCAN_gap_without_the_coupling_eV": 2.18, "r²SCAN_gap_with_the_coupling_eV": 2.17, "valence_top_at": "Γ", "conduction_bottom_at": "Γ", "valence_spin_splitting_meV": 0, "conduction_spin_splitting_meV": 0, "conduction_spin_splitting_coefficient_α_eV_Å": "under 0.05"}, "structure": {"cell": {"a": 7.708, "c": 6.069}, "sites": [["Ba", "2c", "1/3", "2/3", 0.25], ["Sn", "6h", 0.3465, 0.1619, 0.25], ["O", "2d", "2/3", "1/3", 0.25], ["O", "6g", 0.3834, 0, 0]], "relaxed_in": "r²SCAN", "starting_structure": "a calculated one, made by putting other elements into a structure from the Materials Project or the Crystallography Open Database and relaxing it with the learned potential PET-OMat"}, "ground_state": {"method": "r²SCAN", "program": "dft", "energy_above_hull_meV_per_atom": 33, "magnetic_order": "none"}, "notes_on_the_results": {"notes": ["Without the coupling, neither edge is a threefold level that lies clear of the other bands, so no split-off energy is given.", "Spins at the valence edge: the band's two branches lie within 1 meV of each other. At Γ the level is fourfold, or nearly, so no one Rashba coefficient describes it.", "Spins at the conduction edge: the band's two branches lie within 1 meV of each other. Near Γ they have no splitting that is linear in k, or one with a coefficient under 0.05 eV Å."]}, "run_times": {"this_property": ["r²SCAN+SOC single point with band energies (16 atoms, 36 k-points, with a search for the band edges): 2.8 min on 16 vCPUs (AMD EPYC)."]}}